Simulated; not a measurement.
{"formula": "Co2Si", "space_group": "Pnma", "property": "dilute substitutional solute", "of": {"solute": "Pd"}, "method": {"name": "r²SCAN supercell, relaxed in a fixed cell and corrected for its strain", "program": "dft", "known_error": "In pure non-magnetic metals, plain r²SCAN missed 22 measured heats of solution by 0.13 eV on average and up to 0.5, 32 changes of volume by 0.6 Å³ and up to 3.8, with transition metals' the worst, and 18 bindings with a vacancy by 0.07 eV and up to 0.2, and all three heats at saturation were 0.3 to 0.7 eV too high; no compound was checked; no magnet was checked in this functional."}, "notes": ["Those differ slightly, which adds to the error of any difference between the runs, and can by itself fail a check.", "One atom of Pd took the place of one of Co or Si in a ferromagnetic supercell of 72 atoms that repeats every 9.3 Å, and the atoms were relaxed in the fixed cell. Each of three unlike sites was calculated.", "No site between the atoms was calculated. Each relaxation kept its starting symmetry, so a lower form with less would have been missed. Zero-point motion and the entropy of vibrations are left out.", "An element's sites are numbered in the order in which the structure lists them.", "The remaining notes are on the crystal's structure and ground state.", "r²SCAN puts the magnetic metals Cr, Fe and Co too low in energy beside many of their compounds, so one that has been made can seem unstable, most of all where that element is among its competing phases.", "r²SCAN can give a metal moments that are too large, or that the real one lacks, and can choose the wrong order."], "caution": "The crystal's structure or ground state is in some doubt; see the notes after the results.", "structure": {"cell": {"a": 4.853, "b": 3.705, "c": 6.966}, "sites": [["Co", "4c", 0.0353, 0.25, 0.2211], ["Co", "4c", 0.1726, 0.25, 0.5633], ["Si", "4c", 0.201, 0.25, 0.8961]], "relaxed_in": "r²SCAN", "starting_structure": "a measured one from the Crystallography Open Database"}, "values": {"replaces": "Co", "site": ["Co", "4c", 0.1726, 0.25, 0.5633], "heat_of_solution_from_its_element_eV": 0.14, "chemical_potential_of_the_replaced_atom_for_that_heat_from_its_element_eV": 0.0, "heat_of_solution_at_saturation_eV": 0.69, "change_of_volume_Å3_per_solute_atom": 6.0}, "ground_state": {"method": "r²SCAN", "program": "dft", "energy_above_hull_meV_per_atom": 4, "magnetic_order": "ferromagnetic"}, "notes_on_the_results": {"notes": ["Its heat of solution on Co2 is 0.14 eV, counted from fcc Pd (space group Fm-3m, ferromagnetic in r²SCAN, unlike the real metal; the moments lower it by about 10 meV per atom). That is for the growth of the host that favours the solute most, with a chemical potential, counted from the element at 0 K, of 0.00 eV for Co, in equilibrium with solid CoSi from the Materials Project. It would be 0.15 eV on Co1 and 1.75 eV on Si, in the growth that favours each. At saturation the heat on Co2 is 0.69 eV, with chemical potentials, counted from the elements at 0 K, of −0.55 eV for Pd and 0.00 eV for Co, in equilibrium with solid Pd₂Si from the Materials Project. The higher that is, the less dissolves.", "Relaxing moves the nearest atoms: 5 Si by 0.10 Å outwards on average; 8 Co by 0.03 Å outwards on average. By the cell's stress and the host's bulk modulus, each atom of Pd would swell the crystal by 6.0 Å³, or 58% of a mean atom's volume. For the fixed cell's strain, 0.02 eV has been taken off its energy there. The Pd has next to no moment. It changes the crystal's net moment by −0.68 μB.", "The remaining notes are on the crystal's structure and ground state.", "Learned potentials relaxed some other structures of this formula and put them higher, and DFT didn't calculate them, so one may still be lower."]}, "run_times": {"this_property": ["Choice of a supercell: 2 s on 16 vCPUs (AMD EPYC).", "r²SCAN single point, 8 runs (spin-polarised): from 69 s (12 atoms, 1,152 k-points) to 3.9 min (72 atoms, 24 k-points) on 16 vCPUs (AMD EPYC), summing to 23 min.", "r²SCAN single point, 3 runs (72 atoms, 192 k-points, spin-polarised): 11 to 26 min each on 32 vCPUs, summing to 56 min.", "r²SCAN relaxation in a fixed cell, 6 runs (72 atoms, 24 k-points, spin-polarised): from 4.5 min to 5.4 min (both of those: 5 steps) on 16 vCPUs (AMD EPYC), summing to 29 min.", "r²SCAN single point (72 atoms, 24 k-points, spin-polarised): 13 min on 16 vCPUs (AMD EPYC).", "Together these used 47 vCPU-hours.", "Its runs, timed or not, include those on the perfect crystal, but not any shared ones behind its elements' energies and its competing phases."]}}